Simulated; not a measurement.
{"material": "amorphous Al₀.₆Ge₀.₄O₁.₇ on Si", "family": "amorphous insulators on silicon, germanium and other cubic channels", "design": {"channel": "Si", "host": "Al", "guest": "Ge", "share": 0.4, "nitrogen": 0}, "what": "one cell of amorphous Al₀.₆Ge₀.₄O₁.₇", "formula": "Al26Ge17O73", "method": "Quenched from the melt with the learned potential PET-MAD, which also gave the vibrations, and relaxed with its cell in r²SCAN (our DFT code). The gap with vibrations is from one snapshot, so its difference from the gap at rest is noisy. A gap is at Γ. It passes over one filled level for every 20 anions, and up to as many empty ones that are spread over fewer than ten atoms. The optical permittivity is from r²SCAN in VASP.", "check_against_measurements": {"summary": "This method failed its check, against internal photoemission from one group on 12 channels and photoemission from seven groups on silicon. Between channels, a change in the insulator's conduction edge over the channel's valence edge was 0.68 eV off (root mean square), where 0.5 was allowed and predicting no change gives 0.70. A change of insulator was 0.69 eV off for electrons, against 0.64, and 0.87 for holes, against 0.92. Without silica, both were about twice as far off as predicting no change. Against internal photoemission, the conduction edges of insulators other than silica lay 0.5 eV too low on silicon, on average, and 0.5 eV too high on germanium. Barriers for holes were 0.7 eV too high on average, and Al₂O₃'s and HfO₂'s on silicon 0.9 to 2.3 eV too high. Nine of the alloy channels weren't compared, SiGe among them. The channel's gap, which the barrier for electrons subtracts, is unchecked, as are the density, the permittivity and the bonds.", "properties": {}}, "caveats": ["By our own rule, a cell is partly crystallised if its cations' strongest Bragg peak is over half a perfect crystal's. Glassy ones have 0.15 to 0.4 of it, and some lie between.", "The hybrid's gaps of these glasses can miss those of real films by about 2 eV either way. Silica's is 9.9 eV against a measured 8.9 (Afanas'ev and Stesmans, 2000)."], "quench_ps": 14.7, "partly_crystallised": false, "density_g_cm3": 3.361, "optical_permittivity_zz": 2.643, "gap_ev": {"r2scan": 3.582, "hse06": 4.763, "dielectric_dependent_pbe0": 6.878, "dielectric_dependent_pbe0_with_vibrations": 6.661}, "cations": {"Al": {"anions_around": 4.346, "median_bond_angstrom": 1.787}, "Ge": {"anions_around": 4.294, "median_bond_angstrom": 1.765}}, "largest_force_left_ev_angstrom": 0.019, "structure_from_learned_potential": {"lattice_angstrom": [[11.543, 0.0, 0.0], [0.0, 11.543, 0.0], [0.0, 0.0, 11.543]], "sites_fractional": [["O", 0.6516, 0.9831, 0.7798], ["Ge", 0.984, 0.4797, 0.0479], ["O", 0.2363, 0.5528, 0.3408], ["Al", 0.7741, 0.8293, 0.8476], ["Al", 0.8379, 0.8865, 0.5885], ["O", 0.0654, 0.4041, 0.3558], ["O", 0.7405, 0.2196, 0.6288], ["Al", 0.6665, 0.3443, 0.5888], ["Al", 0.2123, 0.9551, 0.6081], ["O", 0.3192, 0.6268, 0.1109], ["O", 0.8426, 0.3542, 0.2971], ["O", 0.6922, 0.5982, 0.6705], ["O", 0.1702, 0.094, 0.8838], ["O", 0.0486, 0.6829, 0.7602], ["Ge", 0.706, 0.864, 0.1109], ["O", 0.6923, 0.7169, 0.1086], ["O", 0.1191, 0.633, 0.5319], ["Al", 0.2524, 0.8699, 0.3521], ["O", 0.8363, 0.683, 0.8933], ["O", 0.9725, 0.1752, 0.7393], ["O", 0.0005, 0.1897, 0.2515], ["Ge", 0.9566, 0.8816, 0.2401], ["O", 0.1701, 0.8623, 0.4825], ["Al", 0.6554, 0.744, 0.5976], ["O", 0.151, 0.1202, 0.118], ["O", 0.948, 0.2213, 0.4883], ["Al", 0.0104, 0.1944, 0.0926], ["Al", 0.0445, 0.7549, 0.4921], ["O", 0.1748, 0.8911, 0.7461], ["Ge", 0.4568, 0.0689, 0.5769], ["O", 0.2366, 0.383, 0.1664], ["Al", 0.4603, 0.2779, 0.0225], ["Ge", 0.2317, 0.5437, 0.552], ["O", 0.8213, 0.0306, 0.614], ["O", 0.537, 0.3542, 0.5228], ["Al", 0.4162, 0.6709, 0.6948], ["O", 0.3851, 0.3436, 0.3422], ["O", 0.3031, 0.7132, 0.7829], ["O", 0.2552, 0.4949, 0.9211], ["O", 0.9601, 0.7742, 0.3515], ["Ge", 0.1204, 0.1635, 0.7591], ["O", 0.9346, 0.8923, 0.8419], ["Ge", 0.2161, 0.3986, 0.3243], ["O", 0.5779, 0.9456, 0.1214], ["Al", 0.1647, 0.8025, 0.0795], ["O", 0.1715, 0.0987, 0.6317], ["Al", 0.8219, 0.5484, 0.5967], ["Al", 0.933, 0.9507, 0.9837], ["O", 0.3698, 0.6188, 0.553], ["O", 0.1699, 0.7344, 0.9437], ["O", 0.2715, 0.0203, 0.3144], ["O", 0.4538, 0.5751, 0.2984], ["Ge", 0.2365, 0.5066, 0.078], ["Al", 0.359, 0.1582, 0.3377], ["O", 0.6284, 0.7835, 0.8868], ["O", 0.9351, 0.0883, 0.0279], ["O", 0.2512, 0.4019, 0.4974], ["O", 0.0298, 0.5211, 0.9043], ["O", 0.0055, 0.334, 0.0504], ["Al", 0.8887, 0.1695, 0.6157], ["Ge", 0.747, 0.4577, 0.348], ["O", 0.767, 0.8052, 0.6951], ["O", 0.0499, 0.9788, 0.3079], ["O", 0.3617, 0.9556, 0.5866], ["O", 0.4585, 0.3991, 0.1119], ["O", 0.9853, 0.8504, 0.6012], ["Ge", 0.5434, 0.8778, 0.8063], ["O", 0.0957, 0.5602, 0.1135], ["O", 0.0123, 0.8592, 0.0952], ["Al", 0.1844, 0.621, 0.8355], ["Al", 0.2478, 0.0681, 0.0083], ["Al", 0.2723, 0.8442, 0.866], ["O", 0.5232, 0.7832, 0.6778], ["O", 0.7868, 0.9053, 0.989], ["O", 0.1627, 0.3056, 0.7956], ["O", 0.4836, 0.123, 0.2634], ["O", 0.4726, 0.5534, 0.7676], ["O", 0.7687, 0.5999, 0.3158], ["Al", 0.4932, 0.2908, 0.7508], ["Ge", 0.1364, 0.1014, 0.2709], ["Al", 0.6738, 0.0768, 0.6564], ["Ge", 0.483, 0.4314, 0.2559], ["O", 0.5175, 0.1515, 0.698], ["O", 0.2476, 0.9162, 0.0135], ["O", 0.2223, 0.5166, 0.7115], ["Ge", 0.5218, 0.0866, 0.1237], ["O", 0.4079, 0.918, 0.8514], ["O", 0.3856, 0.1739, 0.4891], ["O", 0.7617, 0.4374, 0.5072], ["O", 0.8952, 0.6491, 0.5161], ["O", 0.4145, 0.3181, 0.8812], ["O", 0.2005, 0.7864, 0.2289], ["O", 0.6628, 0.5241, 0.9261], ["Al", 0.0352, 0.8349, 0.7461], ["Al", 0.3912, 0.3299, 0.5159], ["Al", 0.4589, 0.6617, 0.4273], ["Ge", 0.935, 0.5948, 0.815], ["O", 0.5917, 0.6726, 0.4825], ["O", 0.6219, 0.3765, 0.7386], ["O", 0.5926, 0.0227, 0.5376], ["O", 0.8495, 0.5299, 0.08], ["O", 0.6225, 0.3959, 0.2936], ["O", 0.215, 0.222, 0.331], ["O", 0.8891, 0.4935, 0.7172], ["Al", 0.7475, 0.6161, 0.01], ["Al", 0.3062, 0.6603, 0.2579], ["O", 0.8059, 0.8985, 0.2274], ["O", 0.3822, 0.1348, 0.0482], ["Al", 0.8196, 0.7123, 0.3987], ["Ge", 0.9644, 0.2939, 0.3608], ["Ge", 0.6173, 0.5259, 0.7865], ["Ge", 0.2828, 0.3923, 0.7956], ["O", 0.5884, 0.1968, 0.046], ["O", 0.7528, 0.822, 0.4809], ["O", 0.3682, 0.7663, 0.3593], ["O", 0.3709, 0.3407, 0.675]]}, "structure_after_r2scan": {"lattice_angstrom": [[11.751, -0.069, 0.102], [-0.069, 11.551, -0.07], [0.102, -0.07, 11.302]], "sites_fractional": [["O", 0.642, 0.99, 0.7786], ["Ge", 0.983, 0.4776, 0.0526], ["O", 0.2411, 0.5525, 0.3501], ["Al", 0.7767, 0.8219, 0.854], ["Al", 0.8398, 0.8871, 0.5914], ["O", 0.0682, 0.4058, 0.3575], ["O", 0.7382, 0.2202, 0.6343], ["Al", 0.6636, 0.3414, 0.5902], ["Al", 0.2146, 0.9547, 0.6073], ["O", 0.3203, 0.6186, 0.1099], ["O", 0.8461, 0.3528, 0.2966], ["O", 0.6922, 0.5993, 0.6731], ["O", 0.1775, 0.1064, 0.8796], ["O", 0.0488, 0.6819, 0.7621], ["Ge", 0.7073, 0.8656, 0.1165], ["O", 0.6968, 0.718, 0.1166], ["O", 0.1205, 0.6366, 0.5324], ["Al", 0.2575, 0.8703, 0.3503], ["O", 0.8366, 0.6796, 0.8973], ["O", 0.9707, 0.1651, 0.7434], ["O", 0.0038, 0.1906, 0.2581], ["Ge", 0.9545, 0.8859, 0.2439], ["O", 0.1723, 0.8615, 0.4812], ["Al", 0.6574, 0.7438, 0.5989], ["O", 0.1502, 0.1218, 0.1185], ["O", 0.9467, 0.2315, 0.4978], ["Al", 0.0128, 0.1942, 0.096], ["Al", 0.0466, 0.7552, 0.4899], ["O", 0.175, 0.8915, 0.7476], ["Ge", 0.4567, 0.0701, 0.5742], ["O", 0.2365, 0.3822, 0.166], ["Al", 0.4549, 0.273, 0.0193], ["Ge", 0.2341, 0.5485, 0.5349], ["O", 0.817, 0.0315, 0.6101], ["O", 0.5393, 0.3493, 0.5193], ["Al", 0.4178, 0.6716, 0.6924], ["O", 0.3899, 0.3412, 0.3392], ["O", 0.3026, 0.7155, 0.7769], ["O", 0.2483, 0.4941, 0.916], ["O", 0.9615, 0.7737, 0.3506], ["Ge", 0.1174, 0.164, 0.7537], ["O", 0.9369, 0.8881, 0.8436], ["Ge", 0.2169, 0.3936, 0.3268], ["O", 0.5815, 0.946, 0.1235], ["Al", 0.1609, 0.8053, 0.08], ["O", 0.1678, 0.0958, 0.6244], ["Al", 0.8196, 0.5461, 0.5988], ["Al", 0.9338, 0.9503, 0.9859], ["O", 0.3726, 0.6205, 0.5476], ["O", 0.1736, 0.731, 0.9453], ["O", 0.2695, 0.0212, 0.3119], ["O", 0.4551, 0.5742, 0.2958], ["Ge", 0.2314, 0.5048, 0.076], ["Al", 0.3586, 0.1587, 0.3347], ["O", 0.6303, 0.788, 0.8929], ["O", 0.9374, 0.0868, 0.0334], ["O", 0.2534, 0.3988, 0.4948], ["O", 0.0268, 0.5182, 0.9061], ["O", 0.0073, 0.333, 0.0537], ["Al", 0.884, 0.1701, 0.6216], ["Ge", 0.7479, 0.4542, 0.3455], ["O", 0.7658, 0.8081, 0.6992], ["O", 0.0483, 0.9811, 0.313], ["O", 0.3617, 0.9566, 0.5854], ["O", 0.4599, 0.3956, 0.1081], ["O", 0.9847, 0.85, 0.601], ["Ge", 0.5453, 0.8785, 0.8112], ["O", 0.0943, 0.5577, 0.1188], ["O", 0.0117, 0.8587, 0.097], ["Al", 0.1858, 0.6219, 0.8291], ["Al", 0.2464, 0.0712, 0.0059], ["Al", 0.2734, 0.8432, 0.8659], ["O", 0.5259, 0.7834, 0.6798], ["O", 0.7899, 0.905, 0.9926], ["O", 0.1547, 0.3103, 0.7755], ["O", 0.4835, 0.1203, 0.2635], ["O", 0.4729, 0.5594, 0.7716], ["O", 0.7727, 0.5963, 0.3153], ["Al", 0.4865, 0.2936, 0.7509], ["Ge", 0.1362, 0.1023, 0.2743], ["Al", 0.6702, 0.0773, 0.6534], ["Ge", 0.4867, 0.4306, 0.2527], ["O", 0.5122, 0.1549, 0.6964], ["O", 0.2391, 0.9201, 0.0108], ["O", 0.2237, 0.5199, 0.7028], ["Ge", 0.5216, 0.0849, 0.1204], ["O", 0.4102, 0.9124, 0.8601], ["O", 0.3846, 0.1736, 0.4882], ["O", 0.7585, 0.4352, 0.5078], ["O", 0.8962, 0.6452, 0.5179], ["O", 0.4034, 0.3154, 0.8807], ["O", 0.2043, 0.7843, 0.2279], ["O", 0.6596, 0.5268, 0.9321], ["Al", 0.0377, 0.8334, 0.746], ["Al", 0.3945, 0.3306, 0.5109], ["Al", 0.464, 0.6663, 0.423], ["Ge", 0.9365, 0.5922, 0.8172], ["O", 0.5927, 0.6746, 0.4811], ["O", 0.6148, 0.3792, 0.7408], ["O", 0.5904, 0.0258, 0.5313], ["O", 0.8493, 0.5257, 0.0834], ["O", 0.6262, 0.3979, 0.2833], ["O", 0.2174, 0.223, 0.3326], ["O", 0.8856, 0.4915, 0.7191], ["Al", 0.749, 0.6126, 0.0176], ["Al", 0.3091, 0.6591, 0.2572], ["O", 0.8075, 0.9043, 0.2321], ["O", 0.3798, 0.1312, 0.051], ["Al", 0.8247, 0.7083, 0.3997], ["Ge", 0.9648, 0.2984, 0.3655], ["Ge", 0.6134, 0.529, 0.7908], ["Ge", 0.2751, 0.3945, 0.7862], ["O", 0.5827, 0.1935, 0.0357], ["O", 0.7578, 0.8182, 0.4825], ["O", 0.3722, 0.7683, 0.3556], ["O", 0.3723, 0.3468, 0.6709]]}, "run_times": ["r²SCAN and HSE06 on the channel's crystal in our DFT code (8 atoms): 26 s on 16 vCPUs (Intel Xeon).", "melt, quench and vibrations of the glass with PET-MAD, 6 runs (116 atoms): 2,377 to 3,209 s each on 4 vCPUs (AMD EPYC).", "r²SCAN relaxation of the glass in our DFT code, 6 runs (116 atoms): 170 to 387 s each on 16 vCPUs (AMD EPYC, Intel Xeon).", "levels of the glass in our DFT code, once with HSE06 and twice with dielectric-dependent PBE0, 6 runs (116 atoms): 204 to 743 s each on 16 vCPUs (AMD EPYC, Intel Xeon).", "melt and quench of the insulator on the channel with PET-MAD, 10 runs (239 atoms): 960 to 1,611 s each on 16 vCPUs (AMD EPYC, Intel Xeon).", "r²SCAN relaxation of the stack in our DFT code, 10 runs (239 atoms): 114 to 438 s each on 16 vCPUs (AMD EPYC, Intel Xeon)."]}